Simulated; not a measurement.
{"formula": "Cu10Sn3", "space_group": "P6_3/m", "property": "surface energy and work function", "of": {"face": "(1 0 -1 0)", "termination": "2 Cu, with Cu5Sn at 0.17 Å beneath it as cut"}, "method": {"name": "r²SCAN on a slab", "program": "dft", "known_error": "In our r²SCAN tests, work functions were 0.2 eV too low on average and up to 0.7 (37 faces of 16 crystals), and five elements' mean surface energies within 21% of measurement; compounds' are untested."}, "notes": ["The surface stress is rough: in our test on one face of a metal, it went from 0.8 to 1.9 N/m with the mesh and the thickness.", "The cut breaks 28.0 Cu–Cu (2.54 to 2.66 Å) and 24.5 Cu–Sn (2.64 to 2.88 Å) bonds per nm², for the two new faces together.", "The slab is bare and stoichiometric. A learned potential (PET-OMat) chose its cut and starting positions, from which r²SCAN relaxed it. A reconstruction may have been missed, and no other thickness was tried.", "The values leave out spin–orbit coupling.", "The remaining notes are on the crystal's structure and ground state.", "A measured crystal that otherwise matches it is reported with a distortion to a lower symmetry, which the calculated one lacks.", "r²SCAN puts grey tin, the reference for Sn, about 0.1 eV per atom too far below white tin, the metal (against the real difference in Mehl et al., arXiv:2010.07168). So a metal's formation energy can be about 0.1 eV too high for each Sn atom, as our fit to measured intermetallics also finds, with a wide scatter. That changes its energy above the hull only where elemental Sn is a competing phase."], "structure": {"cell": {"a": 7.267, "c": 7.874}, "sites": [["Cu", "2b", 0, 0, 0], ["Cu", "2c", "1/3", "2/3", 0.25], ["Cu", "4f", "1/3", "2/3", 0.577], ["Cu", "12i", 0.0277, 0.3568, 0.0837], ["Sn", "6h", 0.3177, 0.2952, 0.25]], "relaxed_in": "r²SCAN", "starting_structure": "a calculated one from the Materials Project", "slab": {"atoms": 52, "thickness_A": 12.6, "surface_cell": {"a": 7.27, "b": 7.87, "gamma": 90.0}}}, "values": {"surface_energy_J_per_m2": 1.12, "work_function_eV": 4.69, "tensile_surface_stress_averaged_over_directions_N_per_m": 2.3, "outer_atoms_move_out_from_slab_middle_A": {"Cu": -0.25}}, "ground_state": {"method": "r²SCAN", "program": "dft", "energy_above_hull_meV_per_atom": 31, "magnetic_order": "none"}, "notes_on_the_results": {"notes": ["Another cut of this face gives 1.04 J/m², as the mean of its two sides."]}, "run_times": {"this_property": ["The learned potential PET-OMat, first guess at the structure, which DFT may not use (26 atoms): 11 s on 4 vCPUs (AMD EPYC).", "The learned potential PET-OMat, screening and relaxations of candidate slabs, 3 runs (at most 112 atoms): from 80 s (1 face) to 5.6 min (8 faces) on 16 vCPUs (AMD EPYC), summing to 9.3 min.", "r²SCAN relaxation in a fixed cell, 5 runs (cell with vacuum): from 11 min (52 atoms, 25 k-points, 6 steps) to 76 min (78 atoms, 20 k-points, 4 steps) on 16 vCPUs, summing to 3.1 h.", "r²SCAN single point, 6 runs: from 47 s (26 atoms, 576 k-points) to 9.1 min (52 atoms, 56 k-points, cell with vacuum) on 16 vCPUs, summing to 29 min.", "r²SCAN single point, 2 runs (78 atoms, 48 k-points, cell with vacuum): 20 to 29 min each on 32 vCPUs (Intel Xeon).", "Together these used 86 vCPU-hours.", "These runs were for 5 cuts of its faces together."]}}